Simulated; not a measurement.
{"step": "NH3* + F* → NH2* + HF*", "face": "NiAl(110)", "about": "Part of a network of reactions for the thermal atomic layer deposition of NiAl on itself. The slab was cut from the crystal at rev-vdW-DF2's lattice (a = 2.881 Å), and is 6.2 Å thick, with its lowest 50% of atoms held and Al and Ni outermost. In rev-vdW-DF2 it had the lowest surface energy of 8 endings of 5 low-index faces that aren't polar, each in its smallest cell, at chemical potentials midway between those of the film's equilibria with its two neighbouring solids. In rev-vdW-DF2's tests of this slab with Cl, CO and an adatom, a finer k-mesh than the energies' moved an energy of adsorption by up to 0.02 eV (1.2%), a wider cell (where the site was the same) by 0.01 eV (1.1%), and more held layers by 0.04 eV (2.9%), where the percentages are of those energies' mean size.", "method": "Plane-wave PAW DFT in our DFT code. rev-vdW-DF2 made the structures and vibrations, from starts that learned potentials proposed, and r²SCAN+rVV10, optB88-vdW and RPBE are single points on those structures. optB88-vdW is close kin to rev-vdW-DF2, so their agreement shows little, and RPBE has no dispersion, so it binds large fragments too weakly. A star marks what is adsorbed. Each fragment is alone in its cell on a clean face, where a film that grows is crowded and rough. Energies are electronic, with no zero-point energy unless they say so. The slab is Al32Ni32, with its lowest 32 atoms held, in a cell of 0.94 nm² by 22.5 Å, with a dipole correction. Its k-mesh is 2×2 shifted for structures and 3×3 for energies, which are extrapolated from a Gaussian smearing of 0.2 eV. Each energy had a search for lower electronic states. rev-vdW-DF2's also tested for a magnet, and the other methods have spin only where it found one. Wavenumbers are with the slab held still, so by the reduced mass the stretch of a bond to one of its atoms is too low, by up to about half where that atom is much the lighter. Reactants and products are each at their lowest found, and apart, from runs that aren't among those timed here. Atoms count as bonded within 1.22 times the sum of their covalent radii plus 0.1 Å, and hollows of different stacking aren't told apart.", "search": "The learned potential PET-MAD began 18 scans and 40 guesses with the bonds half made, and refined the lowest, which it also tried at 24 other places. Another learned potential climbed from 32 copies of the lowest tops. DFT tried 2 of the lowest paths, and a lower one may exist. Moves between sites and conformers are taken to be faster than the step. One calculator jumped between all these structures, which is the likely cause of any warning on its trajectory's energy.", "known_errors": ["Against 15 barriers of small molecules on Ru, Rh, Ir and NiAl, derived from measurements (three are those of functionals that match molecular beams, one of them RPBE), the mean absolute error was 0.41 eV (46% of the mean size) in rev-vdW-DF2, 0.50 (55%) in r²SCAN+rVV10, 0.35 (39%) in optB88-vdW and 0.16 (18%) in RPBE. On average rev-vdW-DF2 put the 7 from the gas 0.56 eV (77%) too low, the 5 splittings on the surface 0.29 eV (31%) too low and the 3 recombinations 0.28 eV (22%) too high. In rev-vdW-DF2, 29 differences between them of over 0.2 eV (0.87 on average) were 58% off, and 86% had the right sign. So rev-vdW-DF2 missed our pass mark (0.2 eV and 25%, with differences under 50% off and 85% right in sign). RPBE met it. Trends between faces are barely tested. No measured case had a halogen, a precursor or a large ligand, or was on Mo or a silicide.", "A random 162 steps were searched again on PET-MAD alone, about three times as hard and from another seed. In rev-vdW-DF2 its top was over 0.1 eV lower (about 14% of a typical barrier) in 24, and that much higher in 11. Only 10 of the lower ones were converged saddles that lead to the products, and those were at most 0.5 eV lower.", "As a test of the program alone, VASP made r²SCAN+rVV10 single points on the same structures for 1099 steps of smaller fragments without spin. Its barriers differed from our DFT code's by a mean 0.004 eV (0.6% of their mean size), and by at most 0.03."], "outcome": "The top is a saddle that was converged on DFT's forces, with a negative curvature along its mode. DFT relaxations from its two sides gave the structures before and after it. Those could stop at 0.05 eV/Å, so either may be a shelf and no true minimum.", "top_above_the_reactants_eV": {"rev-vdW-DF2": 1.33, "r²SCAN+rVV10": 1.35, "optB88-vdW": 1.42, "RPBE": 1.49, "range": "0.16 eV, 11% of their mean size (0.09 eV without RPBE)"}, "reaction_energy_eV": {"rev-vdW-DF2": 1.19, "r²SCAN+rVV10": 1.25, "optB88-vdW": 1.25, "RPBE": 1.25, "range": "0.06 eV, 5% of their mean size (0.06 eV without RPBE)", "signs": "agree"}, "rates": {"about": "By transition-state theory, at kT/h over the highest in free energy of the top and the two sides, with no tunnelling, diffusion or count of equivalent paths. Where two fragments meet, a constant is per site, and is to be multiplied by both coverages. The adsorbate's atoms vibrate harmonically on a rigid slab, with imaginary modes and those under 50 cm⁻¹ raised to that, which understates the entropy of what is loosely bound.", "°C": [200, 300, 400], "forward": {"rev-vdW-DF2_zero_point_change_to_the_top_eV": -0.12, "rev-vdW-DF2_prefactor_over_the_top_at_300_°C_per_s": "1.7e+11", "log10_rate_constant_per_s": {"rev-vdW-DF2": [-1.6, 0.6, 2.1], "r²SCAN+rVV10": [-1.8, 0.4, 2.0], "optB88-vdW": [-2.6, -0.2, 1.5], "RPBE": [-3.4, -0.8, 0.9], "range": [1.8, 1.4, 1.2], "range_without_RPBE": [1.0, 0.8, 0.6]}}, "backward": {"rev-vdW-DF2_zero_point_change_to_the_top_eV": -0.02, "rev-vdW-DF2_prefactor_over_the_top_at_300_°C_per_s": "3.0e+11", "log10_rate_constant_per_s": {"rev-vdW-DF2": [10.3, 10.5, 10.6], "r²SCAN+rVV10": [10.8, 10.9, 10.9], "optB88-vdW": [10.0, 10.2, 10.3], "RPBE": [9.2, 9.6, 9.8], "range": [1.6, 1.3, 1.1], "range_without_RPBE": [0.8, 0.7, 0.6]}}}, "in_rev-vdW-DF2": {"apart": {"NH3*": "N to 1 Al", "F*": "F to 1 Al", "HF*": "F to 1 Al", "NH2*": "N to 2 Al"}, "along_the_path": {"before": {"eV_against_the_top_on_the_structures_mesh": -1.32, "parting_N1–H4_Å": 1.03, "forming_H4–F5_Å": 1.79, "bonded": "N to 1 Ni; F to 1 Al"}, "top": {"eV_against_the_top_on_the_structures_mesh": 0.0, "parting_N1–H4_Å": 1.57, "forming_H4–F5_Å": 1.07, "bonded": "N to 1 Al and 1 Ni; F to 1 Al"}, "after": {"eV_against_the_top_on_the_structures_mesh": -0.23, "parting_N1–H4_Å": 3.19, "forming_H4–F5_Å": 0.96, "bonded": "N to 1 Al and 1 Ni"}}, "at_the_top": {"bonds_to_the_slab_Å": {"N1–Al(s)": [2.1], "N1–Ni(s)": [2.14], "F5–Al(s)": [2.11]}, "own_bonds_Å": {"N1–H2": 1.03, "N1–H3": 1.03, "H4–F5": 1.07}, "bader_charge_e": -0.84, "bader_charges_e": {"N1": -1.36, "H2": 0.35, "H3": 0.36, "H4": 0.62, "F5": -0.82}, "work_function_eV": {"clean": 4.89, "with_it": 4.47}, "d_band_centre_of_the_bonded_atoms_when_clean_eV": -1.53, "largest_move_of_a_slab_atom_Å": 0.2, "wavenumbers_cm-1": "267i 102 140 180 234 336 572 675 715 1131 1152 1490 1581 3279 3379", "structure_Å": "N1 0.00 0.00 1.69; H2 0.82 0.06 2.31; H3 -0.76 -0.44 2.22; H4 -0.48 1.48 1.90; F5 -0.83 2.47 2.10; Al(s) 0.50 -1.35 0.16; Ni(s) -0.31 0.95 -0.20; Al(s) -1.12 3.33 0.19"}}, "run_times": ["a search for a fragment's poses with the learned potential PET-MAD (68 atoms): 66 s on 16 vCPUs (AMD EPYC).", "a search for a step's saddles with the learned potential PET-MAD (69 atoms): 1,405 s on 16 vCPUs (AMD EPYC).", "rev-vdW-DF2 search for a saddle and its ends in our DFT code, with the learned potential PET-MAD choosing the steps, 2 runs (69 atoms): 264 to 852 s each on 16 vCPUs (AMD EPYC).", "rev-vdW-DF2 relaxation of a slab in our DFT code (64 atoms): 23 s on 16 vCPUs (AMD EPYC).", "rev-vdW-DF2 single point on a slab in our DFT code, with a search for lower electronic states, 3 runs (64 to 69 atoms): 11 to 162 s each on 16 vCPUs (AMD EPYC).", "r²SCAN+rVV10 single point on a slab in our DFT code, with a search for lower electronic states, 2 runs (64 to 69 atoms): 71 to 98 s each on 16 vCPUs (AMD EPYC).", "optB88-vdW single point on a slab in our DFT code, with a search for lower electronic states, 2 runs (64 to 69 atoms): 18 to 40 s each on 16 vCPUs (AMD EPYC).", "RPBE single point on a slab in our DFT code, with a search for lower electronic states, 2 runs (64 to 69 atoms): 17 to 34 s each on 16 vCPUs (AMD EPYC).", "searches for saddles and their ends with a learned potential, and not DFT (69 atoms): 54 s on one shared H100.", "rev-vdW-DF2 force constants of an adsorbate by finite differences in our DFT code (69 atoms): 315 s on 16 vCPUs (AMD EPYC)."]}